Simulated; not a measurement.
{"formula": "SrLa2O4", "space_group": "Pnma", "property": "infrared spectrum", "method": {"name": "r²SCAN, from the harmonic vibrations at Γ and the Born charges", "program": "dft", "known_error": "In our tests of r²SCAN on 200 measured infrared and Raman lines of 41 crystals, half of the frequencies were within 1.6% and nine in ten within 7%, soft ones worst, but no intensity was compared with a measurement."}, "notes": ["By symmetry, the optical modes are 14Ag + 7B1g + 14B2g + 7B3g, seen in Raman spectra alone; 13B1u + 6B2u + 13B3u, seen in infrared spectra alone; and 7Au, seen in neither.", "Only a few kinds of bond are examined in naming a mode's motion, so it may also stretch others.", "The lines are at their harmonic, transverse frequencies. Stability away from Γ wasn't calculated. Intensities are areas, averaged over directions and for a mole of the formula as it's written. A relative one has the largest as 100, and is null where symmetry forbids the line. Brackets give the direction of the field that is absorbed. Only the main shares of the kinetic energy are given.", "The remaining notes are on the crystal's structure and ground state.", "The gap in r²SCAN is typically 20 to 30% too narrow, by our tests."], "caution": "Some of these results are doubtful; see the notes after them.", "structure": {"cell": {"a": 10.286, "b": 3.671, "c": 12.36}, "sites": [["Sr", "4c", 0.2572, 0.25, 0.1451], ["La", "4c", 0.063, 0.25, 0.8801], ["La", "4c", 0.1008, 0.25, 0.3923], ["O", "4c", 0.0173, 0.25, 0.2111], ["O", "4c", 0.0615, 0.25, 0.5855], ["O", "4c", 0.2722, 0.25, 0.805], ["O", "4c", 0.3513, 0.25, 0.5084]], "relaxed_in": "r²SCAN", "starting_structure": "a calculated one from the Alexandria database"}, "values": {"infrared_active_lines": 32, "strongest_line_cm-1": 232, "its_intensity_km_per_mol": 1308, "total_intensity_km_per_mol": 6106, "highest_polar_longitudinal_frequency_cm-1": 568, "lines": [{"frequency_cm-1": 51, "symmetry": "B1g", "relative_intensity": null, "raman_active": true, "kinetic_energy": "Sr 85%"}, {"frequency_cm-1": 54, "symmetry": "Au", "relative_intensity": null, "raman_active": false, "kinetic_energy": "Sr 48%, La 47%"}, {"frequency_cm-1": 56, "symmetry": "Ag", "relative_intensity": null, "raman_active": true, "kinetic_energy": "La 73%, Sr 18%"}, {"frequency_cm-1": 60, "symmetry": "B3u (∥ a)", "relative_intensity": 2, "raman_active": false, "kinetic_energy": "La 77%, O 23%"}, {"frequency_cm-1": 63, "symmetry": "B3g", "relative_intensity": null, "raman_active": true, "kinetic_energy": "Sr 97%"}, {"frequency_cm-1": 63, "symmetry": "B1u (∥ c)", "relative_intensity": 3, "raman_active": false, "kinetic_energy": "La 46%, Sr 40%"}, {"frequency_cm-1": 64, "symmetry": "B2u (∥ b)", "relative_intensity": 3, "raman_active": false, "kinetic_energy": "Sr 66%, La 32%"}, {"frequency_cm-1": 71, "symmetry": "Au", "relative_intensity": null, "raman_active": false, "kinetic_energy": "La 48%, Sr 48%"}, {"frequency_cm-1": 76, "symmetry": "B2g", "relative_intensity": null, "raman_active": true, "kinetic_energy": "La 46%, Sr 42%"}, {"frequency_cm-1": 76, "symmetry": "B1g", "relative_intensity": null, "raman_active": true, "kinetic_energy": "La 92%"}, {"frequency_cm-1": 78, "symmetry": "Au", "relative_intensity": null, "raman_active": false, "kinetic_energy": "La 86%"}, {"frequency_cm-1": 85, "symmetry": "B1u (∥ c)", "relative_intensity": 1, "raman_active": false, "kinetic_energy": "La 87%"}, {"frequency_cm-1": 86, "symmetry": "B3g", "relative_intensity": null, "raman_active": true, "kinetic_energy": "La 94%"}, {"frequency_cm-1": 87, "symmetry": "B3u (∥ a)", "relative_intensity": 2, "raman_active": false, "kinetic_energy": "Sr 49%, La 42%"}, {"frequency_cm-1": 89, "symmetry": "Ag", "relative_intensity": null, "raman_active": true, "kinetic_energy": "Sr 67%, La 22%"}, {"frequency_cm-1": 94, "symmetry": "B2u (∥ b)", "relative_intensity": 1, "raman_active": false, "kinetic_energy": "La 82%"}, {"frequency_cm-1": 100, "symmetry": "B3g", "relative_intensity": null, "raman_active": true, "kinetic_energy": "La 94%"}, {"frequency_cm-1": 103, "symmetry": "B2g", "relative_intensity": null, "raman_active": true, "kinetic_energy": "La 80%"}, {"frequency_cm-1": 110, "symmetry": "B1g", "relative_intensity": null, "raman_active": true, "kinetic_energy": "La 84%"}, {"frequency_cm-1": 111, "symmetry": "Ag", "relative_intensity": null, "raman_active": true, "kinetic_energy": "La 57%, Sr 37%"}, {"frequency_cm-1": 118, "symmetry": "B1u (∥ c)", "relative_intensity": 6, "raman_active": false, "kinetic_energy": "La 74%, O 23%"}, {"frequency_cm-1": 127, "symmetry": "B3u (∥ a)", "relative_intensity": 0, "raman_active": false, "kinetic_energy": "La 60%, Sr 26%"}, {"frequency_cm-1": 127, "symmetry": "B2g", "relative_intensity": null, "raman_active": true, "kinetic_energy": "La 44%, Sr 32%, O 24%"}, {"frequency_cm-1": 138, "symmetry": "B3u (∥ a)", "relative_intensity": 19, "raman_active": false, "kinetic_energy": "La 49%, O 48%"}, {"frequency_cm-1": 139, "symmetry": "Ag", "relative_intensity": null, "raman_active": true, "kinetic_energy": "La 73%, O 27%"}, {"frequency_cm-1": 141, "symmetry": "B2g", "relative_intensity": null, "raman_active": true, "kinetic_energy": "Sr 47%, O 32%, La 21%"}, {"frequency_cm-1": 143, "symmetry": "Ag", "relative_intensity": null, "raman_active": true, "kinetic_energy": "O 48%, La 31%, Sr 21%"}, {"frequency_cm-1": 146, "symmetry": "B1u (∥ c)", "relative_intensity": 10, "raman_active": false, "kinetic_energy": "Sr 67%, La 20%"}, {"frequency_cm-1": 156, "symmetry": "B3u (∥ a)", "relative_intensity": 4, "raman_active": false, "kinetic_energy": "Sr 76%"}, {"frequency_cm-1": 158, "symmetry": "B2g", "relative_intensity": null, "raman_active": true, "kinetic_energy": "La 82%"}, {"frequency_cm-1": 170, "symmetry": "B1u (∥ c)", "relative_intensity": 6, "raman_active": false, "kinetic_energy": "Sr 51%, O 41%"}, {"frequency_cm-1": 174, "symmetry": "Ag", "relative_intensity": null, "raman_active": true, "kinetic_energy": "O 44%, La 34%, Sr 22%"}, {"frequency_cm-1": 179, "symmetry": "B2g", "relative_intensity": null, "raman_active": true, "kinetic_energy": "La 50%, O 27%, Sr 23%"}, {"frequency_cm-1": 184, "symmetry": "B1u (∥ c)", "relative_intensity": 0, "raman_active": false, "kinetic_energy": "O 67%, La 25%"}, {"frequency_cm-1": 187, "symmetry": "B2g", "relative_intensity": null, "raman_active": true, "kinetic_energy": "O 40%, La 32%, Sr 28%"}, {"frequency_cm-1": 188, "symmetry": "B2u (∥ b)", "relative_intensity": 85, "raman_active": false, "kinetic_energy": "O 89%", "motion": "stretches La–O"}, {"frequency_cm-1": 191, "symmetry": "Au", "relative_intensity": null, "raman_active": false, "kinetic_energy": "O 93%", "motion": "stretches La–O"}, {"frequency_cm-1": 194, "symmetry": "B3u (∥ a)", "relative_intensity": 12, "raman_active": false, "kinetic_energy": "O 64%, La 24%"}, {"frequency_cm-1": 203, "symmetry": "B1g", "relative_intensity": null, "raman_active": true, "kinetic_energy": "O 97%", "motion": "stretches La–O"}, {"frequency_cm-1": 204, "symmetry": "B3g", "relative_intensity": null, "raman_active": true, "kinetic_energy": "O 98%", "motion": "stretches La–O"}, {"frequency_cm-1": 207, "symmetry": "B2u (∥ b)", "relative_intensity": 51, "raman_active": false, "kinetic_energy": "O 94%", "motion": "stretches La–O"}, {"frequency_cm-1": 209, "symmetry": "B3u (∥ a)", "relative_intensity": 69, "raman_active": false, "kinetic_energy": "O 67%, La 27%", "motion": "stretches La–O"}, {"frequency_cm-1": 209, "symmetry": "Au", "relative_intensity": null, "raman_active": false, "kinetic_energy": "O 93%", "motion": "stretches La–O"}, {"frequency_cm-1": 210, "symmetry": "Ag", "relative_intensity": null, "raman_active": true, "kinetic_energy": "La 49%, O 31%, Sr 20%"}, {"frequency_cm-1": 216, "symmetry": "B1u (∥ c)", "relative_intensity": 10, "raman_active": false, "kinetic_energy": "O 77%, La 22%", "motion": "stretches La–O"}, {"frequency_cm-1": 220, "symmetry": "Ag", "relative_intensity": null, "raman_active": true, "kinetic_energy": "O 65%, La 27%"}, {"frequency_cm-1": 228, "symmetry": "B2g", "relative_intensity": null, "raman_active": true, "kinetic_energy": "O 82%, La 17%", "motion": "stretches La–O"}, {"frequency_cm-1": 230, "symmetry": "B3g", "relative_intensity": null, "raman_active": true, "kinetic_energy": "O 98%", "motion": "stretches La–O"}, {"frequency_cm-1": 231, "symmetry": "B1g", "relative_intensity": null, "raman_active": true, "kinetic_energy": "O 97%", "motion": "stretches La–O"}, {"frequency_cm-1": 232, "symmetry": "B1u (∥ c)", "relative_intensity": 100, "raman_active": false, "kinetic_energy": "O 71%, La 26%", "motion": "stretches La–O"}, {"frequency_cm-1": 245, "symmetry": "B3u (∥ a)", "relative_intensity": 2, "raman_active": false, "kinetic_energy": "O 81%, La 16%", "motion": "stretches La–O"}, {"frequency_cm-1": 249, "symmetry": "Au", "relative_intensity": null, "raman_active": false, "kinetic_energy": "O 99%", "motion": "stretches La–O"}, {"frequency_cm-1": 256, "symmetry": "B2u (∥ b)", "relative_intensity": 3, "raman_active": false, "kinetic_energy": "O 100%", "motion": "stretches La–O"}, {"frequency_cm-1": 261, "symmetry": "Ag", "relative_intensity": null, "raman_active": true, "kinetic_energy": "O 83%, La 16%", "motion": "stretches La–O"}, {"frequency_cm-1": 269, "symmetry": "B2g", "relative_intensity": null, "raman_active": true, "kinetic_energy": "O 93%"}, {"frequency_cm-1": 279, "symmetry": "B1u (∥ c)", "relative_intensity": 0, "raman_active": false, "kinetic_energy": "O 86%", "motion": "stretches La–O"}, {"frequency_cm-1": 280, "symmetry": "B3g", "relative_intensity": null, "raman_active": true, "kinetic_energy": "O 100%", "motion": "stretches La–O"}, {"frequency_cm-1": 282, "symmetry": "B1g", "relative_intensity": null, "raman_active": true, "kinetic_energy": "O 100%", "motion": "stretches La–O"}, {"frequency_cm-1": 290, "symmetry": "B3u (∥ a)", "relative_intensity": 4, "raman_active": false, "kinetic_energy": "O 90%", "motion": "stretches La–O"}, {"frequency_cm-1": 303, "symmetry": "Ag", "relative_intensity": null, "raman_active": true, "kinetic_energy": "O 88%", "motion": "stretches La–O"}, {"frequency_cm-1": 320, "symmetry": "B2g", "relative_intensity": null, "raman_active": true, "kinetic_energy": "O 97%", "motion": "stretches La–O"}, {"frequency_cm-1": 350, "symmetry": "Ag", "relative_intensity": null, "raman_active": true, "kinetic_energy": "O 96%", "motion": "stretches La–O"}, {"frequency_cm-1": 353, "symmetry": "Ag", "relative_intensity": null, "raman_active": true, "kinetic_energy": "O 95%", "motion": "stretches La–O"}, {"frequency_cm-1": 356, "symmetry": "B3u (∥ a)", "relative_intensity": 30, "raman_active": false, "kinetic_energy": "O 97%", "motion": "stretches La–O"}, {"frequency_cm-1": 363, "symmetry": "B2g", "relative_intensity": null, "raman_active": true, "kinetic_energy": "O 97%", "motion": "stretches La–O"}, {"frequency_cm-1": 370, "symmetry": "B1u (∥ c)", "relative_intensity": 6, "raman_active": false, "kinetic_energy": "O 98%", "motion": "stretches La–O"}, {"frequency_cm-1": 389, "symmetry": "B3g", "relative_intensity": null, "raman_active": true, "kinetic_energy": "O 96%", "motion": "stretches La–O"}, {"frequency_cm-1": 389, "symmetry": "B1g", "relative_intensity": null, "raman_active": true, "kinetic_energy": "O 96%", "motion": "stretches La–O"}, {"frequency_cm-1": 389, "symmetry": "Au", "relative_intensity": null, "raman_active": false, "kinetic_energy": "O 96%", "motion": "stretches La–O"}, {"frequency_cm-1": 390, "symmetry": "B2u (∥ b)", "relative_intensity": 25, "raman_active": false, "kinetic_energy": "O 96%", "motion": "stretches La–O"}, {"frequency_cm-1": 402, "symmetry": "Ag", "relative_intensity": null, "raman_active": true, "kinetic_energy": "O 99%"}, {"frequency_cm-1": 408, "symmetry": "B1u (∥ c)", "relative_intensity": 1, "raman_active": false, "kinetic_energy": "O 92%"}, {"frequency_cm-1": 428, "symmetry": "B2g", "relative_intensity": null, "raman_active": true, "kinetic_energy": "O 90%"}, {"frequency_cm-1": 428, "symmetry": "B3u (∥ a)", "relative_intensity": 0, "raman_active": false, "kinetic_energy": "O 92%"}, {"frequency_cm-1": 472, "symmetry": "B3u (∥ a)", "relative_intensity": 0, "raman_active": false, "kinetic_energy": "O 92%", "motion": "stretches La–O"}, {"frequency_cm-1": 487, "symmetry": "B1u (∥ c)", "relative_intensity": 5, "raman_active": false, "kinetic_energy": "O 97%", "motion": "stretches La–O"}, {"frequency_cm-1": 502, "symmetry": "B2g", "relative_intensity": null, "raman_active": true, "kinetic_energy": "O 94%", "motion": "stretches La–O"}, {"frequency_cm-1": 531, "symmetry": "B3u (∥ a)", "relative_intensity": 0, "raman_active": false, "kinetic_energy": "O 98%", "motion": "stretches La–O"}, {"frequency_cm-1": 544, "symmetry": "B1u (∥ c)", "relative_intensity": 4, "raman_active": false, "kinetic_energy": "O 95%", "motion": "stretches La–O"}, {"frequency_cm-1": 548, "symmetry": "Ag", "relative_intensity": null, "raman_active": true, "kinetic_energy": "O 97%", "motion": "stretches La–O"}, {"frequency_cm-1": 559, "symmetry": "B2g", "relative_intensity": null, "raman_active": true, "kinetic_energy": "O 94%", "motion": "stretches La–O"}]}, "ground_state": {"method": "r²SCAN", "program": "dft", "energy_above_hull_meV_per_atom": 43, "magnetic_order": "none"}, "notes_on_the_results": {"notes": ["The second strongest line, at 188 cm⁻¹, is 85% as strong as the strongest, so a small error could make them change places.", "The Born charges, as means over directions and each element's atoms, are 2.49 for Sr, 4.03 for La and −2.64 for O. A line's dipole needn't follow from the mean Born charges, since their principal values run from −3.47 to −1.78 for O.", "The remaining notes are on the crystal's structure and ground state.", "Learned potentials relaxed some other structures of this formula and put them higher, and DFT didn't calculate them, so one may still be lower."]}, "run_times": {"this_property": ["r²SCAN DFPT Γ-point phonons, permittivity and Born charges with their ground state (28 atoms, 20 k-points, further k-points of its own for the field's response): 1.8 min on 16 vCPUs (AMD EPYC)."]}}